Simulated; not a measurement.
{"formula": "Ca2Tc3O8", "space_group": "C2/m", "property": "refractive index and optical absorption", "method": {"name": "r²SCAN by independent particles, moved to HSE06's gap, without excitons, local fields, phonons or spin–orbit coupling", "program": "dft", "known_error": "We have no test on magnets, and in our tests on 54 other crystals with direct gaps over 1.2 eV, it missed the refractive index measured below the gap by 3% on average."}, "notes": ["In a magnet one shift for all transitions is crude, and those within an ion's own shell, which colour many such crystals, are missing.", "The onsets share the error of HSE06's gap. In our one test on a magnet of a 4d or 5d metal HSE06's gap was about 2 eV wider than the measured one, and in 44 magnetic insulators of 3d metals it missed by 0.7 eV on average.", "The remaining notes are on the crystal's structure and ground state.", "r²SCAN can choose the wrong magnetic order, or give one to a crystal that really has none."], "caution": "The crystal's structure or ground state is in some doubt; see the notes after the results.", "values": {"refractive_index_at_long_wavelengths": 2.28, "electronic_permittivity": 5.19, "refractive_index_at_589_nm": 2.4, "refractive_index_at_589_nm_by_polarisation": {"perpendicular to the bc plane": 2.15, "along c": 2.39, "along b": 2.62}, "birefringence_at_long_wavelengths": 0.36, "birefringence_at_589_nm": 0.468, "abbe_number": 12, "onset_of_direct_absorption_at_1_per_μm_eV": 3.16, "onset_above_band_gap_eV": 0.05, "onset_of_direct_absorption_at_10_per_μm_eV": 3.21, "direct_absorption_at_589_nm_per_μm": 0, "efficiency_of_an_ideal_solar_cell_0.5_μm_thick_by_direct_absorption_percent": 3.0}, "structure": {"cell": {"a": 11.542, "b": 5.802, "c": 5.261, "beta": 111.24}, "sites": [["Ca", "4i", 0.2658, 0, 0.8247], ["Tc", "2a", 0, 0, 0], ["Tc", "4h", 0, 0.285, 0.5], ["O", "4i", 0.0935, 0, 0.4107], ["O", "4i", 0.3788, 0, 0.5481], ["O", "8j", 0.1048, 0.2332, 0.8948]], "relaxed_in": "r²SCAN", "starting_structure": "a guess, made by putting other elements into another crystal's structure, and relaxing or resizing it with learned potentials"}, "ground_state": {"method": "r²SCAN", "program": "dft", "energy_above_hull_meV_per_atom": 29, "magnetic_order": "antiferromagnetic"}, "notes_on_the_results": {"notes": ["Every transition is moved up by 1.36 eV, which makes the least direct gap 3.15 eV, as in HSE06. The band gap in HSE06 is 3.11 eV, and without phonons nothing is absorbed between the two.", "The transition across r²SCAN's least direct gap is weak: its Kane energy 2|p|²/m is 0.02 eV, as a mean over polarisations. The first transition at that point whose mean Kane energy is 1 eV or more lies 2.05 eV higher. But absorption is strong just above that gap, so the transition across the least direct gap doesn't describe the edge.", "The polarisations' onsets lie close together: their spread, from where one reaches 1 per μm to where all do, is 0.04 eV.", "Up to 10 eV, the mean ε₂, smoothed by 0.1 eV, has peaks of 4.3 at 3.7 eV, 4.6 at 5.5 eV and 8.5 at 8.8 eV.", "Sunlight (AM1.5G) offers 1.3 mA/cm² above the band gap of 3.11 eV, of which a film 500 nm thick on a mirror, with no reflection at its front, absorbs 1.2. With only the radiative loss of a perfect absorber with that gap, a film's efficiency would be 3.0%.", "The remaining notes are on the crystal's structure and ground state.", "Without a U, the gap in r²SCAN of a compound with moments on an open d shell can be several times too narrow."]}, "run_times": {"this_property": ["HSE06 single point with band energies (26 atoms, 24 k-points, bands at 7 k-points, spin-polarised): 2.3 min on 16 vCPUs (Intel Xeon).", "r²SCAN single point with independent-particle optics (26 atoms, 126 k-points, 236 bands, k·p interpolation between the k-points, spin-polarised): 4.8 min on 16 vCPUs (Intel Xeon).", "r²SCAN single point with independent-particle optics (26 atoms, 126 k-points, 1 k-point for the optics, 87 empty bands, spin-polarised): 2.7 min on 16 vCPUs (Intel Xeon).", "Together these used 2.6 vCPU-hours."]}}